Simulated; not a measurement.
{"formula": "Ca2InGa6", "space_group": "P-3m1", "property": "optical response and colour of a metal", "method": {"name": "r²SCAN", "program": "dft", "known_error": "In our tests on 21 metals, its reflectance near 633 nm missed the measured one by 4 percentage points in the median, but by 19 to 28 in copper, TiN and AuAl₂, and in an earlier test by 38 in VN."}, "notes": ["The spectrum is that of independent particles, without local fields or spin–orbit coupling. The free electrons' damping isn't calculated, but taken as 0.1 eV. The transitions between bands are smeared by 0.1 eV, and their lifetimes, which would smooth peaks and dips, are left out.", "A reflectance is a flat surface's at normal incidence, and the colour is that of its mirror reflection in daylight. They and ε are means over polarisations. The film is free-standing and has that mean ε, and the sunlight is AM1.5G. The sphere is far smaller than the wavelength, and a value for a range is a mean over photon energy. The dip is the lowest clear local minimum from 390 to 750 nm, and its place is only rough.", "The lowest plasmon is taken as the first energy at which ε₁ rises through zero with an ε₂ under 2, or under 5 if that zero is sharp. The strongest peak of energy loss can lie far higher. Over 8 eV ε₁ often grazes zero, so the plasmon can be many eV wide, and another zero could have counted. Its energy hasn't been tested against measurement."], "values": {"unscreened_plasma_energy_of_free_electrons_eV": 5.13, "least_unscreened_plasma_energy_over_polarisations_eV": 3.67, "polarisation_of_plasmon_and_onset": "across c", "lowest_plasmon_eV": 12.95, "interband_onset_eV": null, "reflectance_percent": {"450 nm": 64, "550 nm": 69, "633 nm": 71, "650 nm": 71}, "permittivity_at_633_nm": {"ε1": -15, "ε2": 28}, "dip_in_reflectance": {"wavelength_nm": 460, "reflectance_percent": 64}, "interband_ε2": {"0.5 eV": 132, "0.75 eV": 86, "1 eV": 53, "1.25 eV": 34, "1.5 eV": 33, "2 eV": 26, "3 eV": 17, "5 eV": 4.3}, "plasmonic_quality_−ε1/ε2_at_633_nm": 0.56, "colour_CIELAB": {"L*": 87, "a*": 1, "b*": 4, "C*": 4}, "sunlight_absorbed_by_an_opaque_piece_percent": 29, "daylight_through_a_10_nm_film_percent": 18, "width_of_hyperbolic_range_eV": 0.0, "absorption_of_a_small_sphere_in_water_um2_per_um3": {"400 to 700 nm": 11, "700 to 1350 nm": 3.1}, "mean_interband_ε2_from_800_to_2500_nm": 63}, "structure": {"cell": {"a": 5.997, "c": 5.98}, "sites": [["Ca", "2d", "1/3", "2/3", 0.1391], ["In", "1a", 0, 0, 0], ["Ga", "6i", 0.1834, 0.8166, 0.6518]], "relaxed_in": "r²SCAN", "starting_structure": "a calculated one from the Alexandria database"}, "ground_state": {"method": "r²SCAN", "program": "dft", "energy_above_hull_meV_per_atom": 67, "magnetic_order": "none"}, "notes_on_the_results": {"notes": ["The free electrons' plasma energy is 5.13 eV (5.7 across c and 3.7 along c). The plasmon is given for light polarised across c, where the crystal conducts best. With the transitions between bands, the lowest plasmon lies at 12.95 eV, where that polarisation's ε₁ rises through zero and ε₂, with the free electrons' part, is 0.14.", "For light polarised across c, the ε₂ of the transitions between bands is already over 1 at 0.3 eV, the lowest energy that is looked at, so no onset is given. A clear window, in which it stays under 1 just above the plasmon, is looked for only where the plasmon lies under 5 eV.", "At 633 nm, by axis, ε is −21 + 25i across c and −3.6 + 32i along c. Depending on the polarisation, it reflects 75% across c and 63% along c, a contrast of 12 points.", "The absorption of a small sphere of it in water has no strong, clear peak between 0.5 and 5 eV, but rises to 91 μm² per μm³ by 5 eV. The sphere's plasmon needs ε₁ near −3.5 and a small ε₂.", "From 1.13 eV to 1.85 eV, ε₁ is negative for one polarisation and positive for another. But to count as hyperbolic it has to be larger in size than ε₂ in both, and no such range is 0.05 eV wide. Within that stretch it comes nearest at 1.36 eV, where ε is −28 + 35i across c and 8.7 + 31i along c."]}, "run_times": {"this_property": ["r²SCAN single point with independent-particle optics (9 atoms, 486 k-points, 121 bands, k·p interpolation between the k-points): 73 s on 4 vCPUs (AMD EPYC)."]}}